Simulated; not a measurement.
{"formula": "La3Co2Sn4", "space_group": "C2/m", "property": "relaxed structure and formation energy", "method": {"name": "r²SCAN", "program": "dft", "known_error": "On magnetic metals in our tests, it missed measured formation enthalpies by 0.08 eV per atom and volumes by 2% on average. Its competing phases and elements may have used any of our builds. Put on one zero, their energies agreed within 0.13 meV per atom in nine of ten, but about one magnetic run in fifty ended in another state."}, "notes": ["A learned potential took the relaxation's first steps, and DFT finished it. No distortion of lower symmetry was looked for, except any that an order of spins or orbitals brings, so the crystal may be unstable against one.", "The values with spin–orbit coupling rest on a further run, with no atom moved and the spins started along c. All the others leave it out.", "The hull is built from a list of measured and predicted phases of these elements, in the same method. Most of those were relaxed by a learned potential and then loosely by DFT, which in a few left the potential's cell as it was.", "In our tests the cohesive energies of 22 transition metals missed by 0.4 eV per atom on average, and a compound carries its elements' errors in proportion.", "The states at the Fermi level are averaged over about 0.1 eV.", "A label such as La1 counts that element's sites, in the structure's order.", "The formation energy is relative to double hcp La, ferromagnetic fcc Co (lower in r²SCAN than its usual form) and grey Sn.", "Our list of phases has no other structure of this formula, so none was compared.", "r²SCAN puts the magnetic metals Cr, Fe and Co too low in energy beside many of their compounds, so one that has been made can seem unstable, most of all where that element is among its competing phases. In our tests, the formation energies of CoSb, Co₂P, Zr₂Co, HfCo₂, FeGe, FeSi and Cr₃Si lay about 0.1 to 0.2 eV per atom above measured ones, but those of Pt's alloys with Cr or Fe (CrPt₃, FePt, FePt₃ and Fe₃Pt) lay about as far below. r²SCAN puts grey tin, the reference for Sn, about 0.1 eV per atom too far below white tin, the metal (against the real difference in Mehl et al., arXiv:2010.07168). So a metal's formation energy can be about 0.1 eV too high for each Sn atom, as our fit to measured intermetallics also finds, with a wide scatter. That changes its energy above the hull only where elemental Sn is a competing phase.", "r²SCAN can give a metal moments that are too large, or that the real one lacks, and can choose the wrong order."], "caution": "Some of these results are doubtful; see the notes after them.", "values": {"formation_energy_eV_per_atom": -0.595, "energy_above_hull_meV_per_atom": 75, "cohesive_energy_eV_per_atom": 4.4, "band_gap_eV": 0.0, "states_at_fermi_level_per_eV_per_atom": 0.51, "unenhanced_sommerfeld_coefficient_mJ_per_K2_per_mol_of_atoms": 1.2, "density_g_per_cm3": 7.2, "volume_Å3_per_atom": 25.85, "magnetic_order": "antiferromagnetic", "kind_of_order_is_decided_in_this_method": true, "net_moment_μB_per_formula_unit": 0.0, "formation_energy_with_spin_orbit_eV_per_atom": -0.597, "band_gap_with_spin_orbit_eV": 0.0, "states_at_fermi_level_with_spin_orbit_per_eV_per_atom": 0.51, "dimensions_of_bonding": 3, "is_polar": false, "nearest_neighbours_Å": {"Co–Sn": 2.61, "La–Co": 3.13, "La–Sn": 3.3}, "neighbours": {"La1": "8 Sn (4 at 3.30, 2 at 3.41 and 2 at 3.69 Å)", "La2": "4 Co (1 at 3.13, 2 at 3.24 and 1 at 3.68 Å), 8 Sn at 3.33 to 3.49 Å and 1 La at 3.82 Å", "Co": "4 Sn (2 at 2.61, 1 at 2.63 and 1 at 2.71 Å), 4 La (1 at 3.13, 2 at 3.24 and 1 at 3.68 Å) and 2 Co at 3.25 Å", "Sn1": "3 Co (2 at 2.61 and 1 at 2.71 Å), 1 Sn at 3.34 Å and 6 La at 3.41 to 3.49 Å", "Sn2": "1 Co at 2.63 Å, 2 Sn at 3.04 Å and 6 La at 3.30 to 3.69 Å"}, "lowest_mixture_of_other_formulas": [{"formula": "La3Sn4", "space_group": "Cmcm", "share_of_atoms": 0.778, "formation_energy_eV_per_atom": -0.861, "structure_is_from": "the Materials Project"}, {"formula": "Co", "share_of_atoms": 0.222}], "energy_above_that_mixture_meV_per_atom": 75}, "structure": {"cell": {"a": 11.72, "b": 4.623, "c": 8.931, "beta": 105.94}, "sites": [["La", "2a", 0, 0, 0], ["La", "4i", 0.3726, 0, 0.313], ["Co", "4i", 0.3044, 0, 0.628], ["Sn", "4i", 0.0986, 0, 0.3962], ["Sn", "4i", 0.2916, 0, 0.9173]], "relaxed_in": "r²SCAN", "before_relaxation": {"source": "a calculated one from the Alexandria database", "space_group": "C2/m", "cell": {"a": 11.709, "b": 4.575, "c": 8.758, "beta": 104.12}, "sites": [["La", "2a", 0, 0, 0], ["La", "4i", 0.3772, 0, 0.3136], ["Co", "4i", 0.2983, 0, 0.6094], ["Sn", "4i", 0.1017, 0, 0.3936], ["Sn", "4i", 0.2914, 0, 0.9096]]}}, "notes_on_the_results": {"notes": ["In its magnetic order, a distortion shifts atoms by up to 0.03 Å, which is averaged out in the structure that is given."]}, "run_times": {"relaxation_and_ground_state": ["The learned potential PET-OMat, first guess at the structure, which DFT may not use (9 atoms): 12 s on 4 vCPUs (AMD EPYC).", "r²SCAN single point, 2 runs (9 atoms): 18 s (200 k-points, light settings) and 22 s (50 k-points, spin-polarised) on 4 vCPUs (AMD EPYC).", "r²SCAN single point, 18 runs (spin-polarised): from 13 s (9 atoms, 240 k-points, light settings) to 83 s (18 atoms, 240 k-points) on 16 vCPUs (AMD EPYC), summing to 8.2 min.", "r²SCAN relaxation, 2 runs (spin-polarised): 36 s (9 atoms, 192 k-points, 7 steps) and 54 s (18 atoms, 80 k-points, 6 steps) on 16 vCPUs (AMD EPYC).", "r²SCAN single point with band energies (18 atoms, 240 k-points, bands at 301 k-points, spin-polarised): 2.5 min on 16 vCPUs (AMD EPYC).", "r²SCAN single point with density of states (18 atoms, 48 k-points, 384-point k-mesh for the density of states, spin-polarised): 63 s on 16 vCPUs (AMD EPYC).", "r²SCAN+SOC single point with density of states (18 atoms, 48 k-points, 384-point k-mesh for the density of states): 6.5 min on 16 vCPUs (AMD EPYC).", "Together these used 5.3 vCPU-hours."]}}